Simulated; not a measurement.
{"series": "A free film of tetragonal (P4₂/nmc) ZrO2 with (101) faces, 5 layers of cations thick, at its crystal's own lattice, with n × (NH3 taken up) on each face of the cell", "what_changes": "the number n", "about": "These values are gathered from the members' own records, and the series may have further members that aren't given here. A pair of members is compared in the methods that have both. The methods disagree on it if two put it in opposite orders, each by more than any stated margin, and it's otherwise too close to tell if one is within that margin. Signs are counted likewise. A percentage is null where the mean size is within the margin. Agreement between methods doesn't show that they're right.", "quantities": [{"quantity": "the mean surface energy of its two faces, against free NH3 at 0 K, in J/m²", "methods_and_checks": ["Single points, in VASP unless another code is named, on r²SCAN+rVV10 structures that the learned potential PET-MAD searched, at 0 K with static nuclei. One-shot HSE06 is HSE06's energy and levels on r²SCAN+rVV10's orbitals, without self-consistency. r²SCAN+rVV10's adsorption energies of water, with no vibrations, against 10 heats measured on oxides' powders: 39% off on average (our mark is 25%), and 10 are too large in size; the changes between them are 59% off (mark 50%), and 26 of 33 go the right way. This missed our marks. r²SCAN+rVV10's adsorption energies of water and ammonia, with no vibrations, against 6 from thermal desorption off single faces of TiO2 and MgO: 24% off on average (our mark is 25%), and 5 are too large in size; the changes between them are 40% off (mark 50%), and 6 of 6 go the right way. This met our marks. r²SCAN+rVV10's surface energies with water, against 7 measured on powders: 62% off on average (our mark is 25%), and 0 are too large in size; the changes between them are 92% off (mark 50%), and 13 of 17 go the right way. This missed our marks. A search with twice the effort, from another seed, found a lower form, by over 0.02 J/m², in 3 of 34 films with an ending or moved ions that keep their phase. The largest gain was 0.09 J/m², or 8% of their mean surface energy. The records give the forms so found, but a film with no such start may have missed as much."], "members": [{"member": "n = 1", "r²SCAN+rVV10": 1.0, "r²SCAN": 0.821, "PBEsol": 0.756, "LDA": 0.873, "one-shot HSE06": 0.77}, {"member": "n = 3", "r²SCAN+rVV10": 0.443, "r²SCAN": 0.381, "PBEsol": 0.27, "LDA": 0.119, "one-shot HSE06": 0.416}], "agreement": {"margin": 0.02, "all methods": {"on_each_member's_sign": {"agree": 2, "disagree": 0}, "on_each_pair's_order": {"agree": 1, "disagree": 0}}, "r²SCAN against r²SCAN+rVV10": {"on_each_member's_sign": {"agree": 2, "disagree": 0}, "on_each_pair's_order": {"agree": 1, "disagree": 0}, "mean_difference": -0.121, "mean_absolute_difference_as_percent_of_the_mean_size": 16.7, "mean_absolute_difference_in_changes_between_members_as_percent_of_their_mean_size": 21.0}, "PBEsol against r²SCAN+rVV10": {"on_each_member's_sign": {"agree": 2, "disagree": 0}, "on_each_pair's_order": {"agree": 1, "disagree": 0}, "mean_difference": -0.208, "mean_absolute_difference_as_percent_of_the_mean_size": 28.9, "mean_absolute_difference_in_changes_between_members_as_percent_of_their_mean_size": 12.7}, "LDA against r²SCAN+rVV10": {"on_each_member's_sign": {"agree": 2, "disagree": 0}, "on_each_pair's_order": {"agree": 1, "disagree": 0}, "mean_difference": -0.226, "mean_absolute_difference_as_percent_of_the_mean_size": 31.3, "mean_absolute_difference_in_changes_between_members_as_percent_of_their_mean_size": 35.4}, "one-shot HSE06 against r²SCAN+rVV10": {"on_each_member's_sign": {"agree": 2, "disagree": 0}, "on_each_pair's_order": {"agree": 1, "disagree": 0}, "mean_difference": -0.129, "mean_absolute_difference_as_percent_of_the_mean_size": 17.8, "mean_absolute_difference_in_changes_between_members_as_percent_of_their_mean_size": 36.4}}}, {"quantity": "the film's energy over the compound's usual crystal, against free NH3 at 0 K, in meV per cation", "methods_and_checks": ["Single points, in VASP unless another code is named, on r²SCAN+rVV10 structures that the learned potential PET-MAD searched, at 0 K with static nuclei. One-shot HSE06 is HSE06's energy and levels on r²SCAN+rVV10's orbitals, without self-consistency. r²SCAN+rVV10's adsorption energies of water, with no vibrations, against 10 heats measured on oxides' powders: 39% off on average (our mark is 25%), and 10 are too large in size; the changes between them are 59% off (mark 50%), and 26 of 33 go the right way. This missed our marks. r²SCAN+rVV10's adsorption energies of water and ammonia, with no vibrations, against 6 from thermal desorption off single faces of TiO2 and MgO: 24% off on average (our mark is 25%), and 5 are too large in size; the changes between them are 40% off (mark 50%), and 6 of 6 go the right way. This met our marks. r²SCAN+rVV10's surface energies with water, against 7 measured on powders: 62% off on average (our mark is 25%), and 0 are too large in size; the changes between them are 92% off (mark 50%), and 13 of 17 go the right way. This missed our marks. A search with twice the effort, from another seed, found a lower form, by over 0.02 J/m², in 3 of 34 films with an ending or moved ions that keep their phase. The largest gain was 0.09 J/m², or 8% of their mean surface energy. The records give the forms so found, but a film with no such start may have missed as much."], "members": [{"member": "n = 1", "r²SCAN+rVV10": 344.6, "r²SCAN": 312.7, "PBEsol": 293.3, "LDA": 302.4, "one-shot HSE06": 315.1}, {"member": "n = 3", "r²SCAN+rVV10": 186.6, "r²SCAN": 187.8, "PBEsol": 155.2, "LDA": 88.5, "one-shot HSE06": 214.7}], "agreement": {"margin": 3.0, "all methods": {"on_each_member's_sign": {"agree": 2, "disagree": 0}, "on_each_pair's_order": {"agree": 1, "disagree": 0}}, "r²SCAN against r²SCAN+rVV10": {"on_each_member's_sign": {"agree": 2, "disagree": 0}, "on_each_pair's_order": {"agree": 1, "disagree": 0}, "mean_difference": -15.4, "mean_absolute_difference_as_percent_of_the_mean_size": 6.2, "mean_absolute_difference_in_changes_between_members_as_percent_of_their_mean_size": 20.9}, "PBEsol against r²SCAN+rVV10": {"on_each_member's_sign": {"agree": 2, "disagree": 0}, "on_each_pair's_order": {"agree": 1, "disagree": 0}, "mean_difference": -41.4, "mean_absolute_difference_as_percent_of_the_mean_size": 15.6, "mean_absolute_difference_in_changes_between_members_as_percent_of_their_mean_size": 12.6}, "LDA against r²SCAN+rVV10": {"on_each_member's_sign": {"agree": 2, "disagree": 0}, "on_each_pair's_order": {"agree": 1, "disagree": 0}, "mean_difference": -70.2, "mean_absolute_difference_as_percent_of_the_mean_size": 26.4, "mean_absolute_difference_in_changes_between_members_as_percent_of_their_mean_size": 35.4}, "one-shot HSE06 against r²SCAN+rVV10": {"on_each_member's_sign": {"agree": 2, "disagree": 0}, "on_each_pair's_order": {"agree": 1, "disagree": 0}, "mean_difference": -0.7, "mean_absolute_difference_as_percent_of_the_mean_size": 10.8, "mean_absolute_difference_in_changes_between_members_as_percent_of_their_mean_size": 36.5}}}, {"quantity": "the film's gap, in eV", "methods_and_checks": ["Single points, in VASP unless another code is named, on r²SCAN+rVV10 structures that the learned potential PET-MAD searched, at 0 K with static nuclei. One-shot HSE06 is HSE06's energy and levels on r²SCAN+rVV10's orbitals, without self-consistency. The crystals' ionisation energies in HSE06, one-shot or self-consistent, against 9 from photoemission on oxides and GaN: 7% off on average (our mark is 10%), and 3 are too large in size; the changes between them are 71% off (mark 50%), and 24 of 27 go the right way. This missed our marks. A search with twice the effort, from another seed, found a lower form, by over 0.02 J/m², in 3 of 34 films with an ending or moved ions that keep their phase. The largest gain was 0.09 J/m², or 8% of their mean surface energy. The records give the forms so found, but a film with no such start may have missed as much. With hydrogen on the faces, the levels depend on which of several nearly tied arrangements is lowest. In 33 of our first 94 watered films with several forms, those within 0.1 eV of each other differed by over 0.5 eV in the vacuum's step, and by up to 1.9 eV, or 30% of an ionisation energy. One-shot gaps are wider than self-consistent ones by 10% in TiO2, 32% in CeO2, and within 5% of them in our other compounds that had both."], "members": [{"member": "n = 1", "r²SCAN+rVV10": 4.32, "one-shot HSE06": 5.54}, {"member": "n = 3", "r²SCAN+rVV10": 3.83, "one-shot HSE06": 4.49}], "agreement": {"margin": 0.05, "one-shot HSE06 against r²SCAN+rVV10": {"on_each_member's_sign": {"agree": 2, "disagree": 0}, "on_each_pair's_order": {"agree": 1, "disagree": 0}, "mean_difference": 0.94, "mean_absolute_difference_as_percent_of_the_mean_size": 23.1, "mean_absolute_difference_in_changes_between_members_as_percent_of_their_mean_size": 114.3}}}, {"quantity": "the crystal's ionisation energy through the film's faces, as their mean, in eV", "methods_and_checks": ["Single points, in VASP unless another code is named, on r²SCAN+rVV10 structures that the learned potential PET-MAD searched, at 0 K with static nuclei. One-shot HSE06 is HSE06's energy and levels on r²SCAN+rVV10's orbitals, without self-consistency. The crystals' ionisation energies in HSE06, one-shot or self-consistent, against 9 from photoemission on oxides and GaN: 7% off on average (our mark is 10%), and 3 are too large in size; the changes between them are 71% off (mark 50%), and 24 of 27 go the right way. This missed our marks. A search with twice the effort, from another seed, found a lower form, by over 0.02 J/m², in 3 of 34 films with an ending or moved ions that keep their phase. The largest gain was 0.09 J/m², or 8% of their mean surface energy. The records give the forms so found, but a film with no such start may have missed as much. With hydrogen on the faces, the levels depend on which of several nearly tied arrangements is lowest. In 33 of our first 94 watered films with several forms, those within 0.1 eV of each other differed by over 0.5 eV in the vacuum's step, and by up to 1.9 eV, or 30% of an ionisation energy. One-shot gaps are wider than self-consistent ones by 10% in TiO2, 32% in CeO2, and within 5% of them in our other compounds that had both."], "members": [{"member": "n = 1", "r²SCAN+rVV10": 6.14, "one-shot HSE06": 6.86}, {"member": "n = 3", "r²SCAN+rVV10": 5.15, "one-shot HSE06": 5.86}], "agreement": {"margin": 0.05, "one-shot HSE06 against r²SCAN+rVV10": {"on_each_member's_sign": {"agree": 2, "disagree": 0}, "on_each_pair's_order": {"agree": 1, "disagree": 0}, "mean_difference": 0.715, "mean_absolute_difference_as_percent_of_the_mean_size": 12.7, "mean_absolute_difference_in_changes_between_members_as_percent_of_their_mean_size": 1.0}}}, {"quantity": "the energy of the change from the bare film, against free NH3 at 0 K, in eV for each (NH3 taken up)", "methods_and_checks": ["Single points, in VASP unless another code is named, on r²SCAN+rVV10 structures that the learned potential PET-MAD searched, at 0 K with static nuclei. One-shot HSE06 is HSE06's energy and levels on r²SCAN+rVV10's orbitals, without self-consistency. r²SCAN+rVV10's adsorption energies of water, with no vibrations, against 10 heats measured on oxides' powders: 39% off on average (our mark is 25%), and 10 are too large in size; the changes between them are 59% off (mark 50%), and 26 of 33 go the right way. This missed our marks. r²SCAN+rVV10's adsorption energies of water and ammonia, with no vibrations, against 6 from thermal desorption off single faces of TiO2 and MgO: 24% off on average (our mark is 25%), and 5 are too large in size; the changes between them are 40% off (mark 50%), and 6 of 6 go the right way. This met our marks. r²SCAN+rVV10's surface energies with water, against 7 measured on powders: 62% off on average (our mark is 25%), and 0 are too large in size; the changes between them are 92% off (mark 50%), and 13 of 17 go the right way. This missed our marks. A search with twice the effort, from another seed, found a lower form, by over 0.02 J/m², in 3 of 34 films with an ending or moved ions that keep their phase. The largest gain was 0.09 J/m², or 8% of their mean surface energy. The records give the forms so found, but a film with no such start may have missed as much."], "members": [{"member": "n = 1", "r²SCAN+rVV10": -1.309, "r²SCAN": -1.187, "PBEsol": -1.234, "LDA": -1.527, "one-shot HSE06": -1.106}, {"member": "n = 3", "r²SCAN+rVV10": -0.963, "r²SCAN": -0.812, "PBEsol": -0.872, "LDA": -1.222, "one-shot HSE06": -0.704}], "agreement": {"margin": 0.03, "all methods": {"on_each_member's_sign": {"agree": 2, "disagree": 0}, "on_each_pair's_order": {"agree": 1, "disagree": 0}}, "r²SCAN against r²SCAN+rVV10": {"on_each_member's_sign": {"agree": 2, "disagree": 0}, "on_each_pair's_order": {"agree": 1, "disagree": 0}, "mean_difference": 0.136, "mean_absolute_difference_as_percent_of_the_mean_size": 12.0, "mean_absolute_difference_in_changes_between_members_as_percent_of_their_mean_size": 8.4}, "PBEsol against r²SCAN+rVV10": {"on_each_member's_sign": {"agree": 2, "disagree": 0}, "on_each_pair's_order": {"agree": 1, "disagree": 0}, "mean_difference": 0.083, "mean_absolute_difference_as_percent_of_the_mean_size": 7.3, "mean_absolute_difference_in_changes_between_members_as_percent_of_their_mean_size": 4.6}, "LDA against r²SCAN+rVV10": {"on_each_member's_sign": {"agree": 2, "disagree": 0}, "on_each_pair's_order": {"agree": 1, "disagree": 0}, "mean_difference": -0.238, "mean_absolute_difference_as_percent_of_the_mean_size": 21.0, "mean_absolute_difference_in_changes_between_members_as_percent_of_their_mean_size": 11.8}, "one-shot HSE06 against r²SCAN+rVV10": {"on_each_member's_sign": {"agree": 2, "disagree": 0}, "on_each_pair's_order": {"agree": 1, "disagree": 0}, "mean_difference": 0.231, "mean_absolute_difference_as_percent_of_the_mean_size": 20.3, "mean_absolute_difference_in_changes_between_members_as_percent_of_their_mean_size": 16.2}}}, {"quantity": "the mean surface stress, in N/m", "methods_and_checks": ["Single points, in VASP unless another code is named, on r²SCAN+rVV10 structures that the learned potential PET-MAD searched, at 0 K with static nuclei. One-shot HSE06 is HSE06's energy and levels on r²SCAN+rVV10's orbitals, without self-consistency. It hasn't been checked against measurements. A search with twice the effort, from another seed, found a lower form, by over 0.02 J/m², in 3 of 34 films with an ending or moved ions that keep their phase. The largest gain was 0.09 J/m², or 8% of their mean surface energy. The records give the forms so found, but a film with no such start may have missed as much."], "members": [{"member": "n = 1", "r²SCAN+rVV10": 3.19}, {"member": "n = 3", "r²SCAN+rVV10": -0.61}]}]}